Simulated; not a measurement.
{"step": "CNH* → NH* + C*", "face": "W(110)", "about": "Part of a network of reactions for the thermal atomic layer deposition of W on itself. The slab was cut from the crystal at rev-vdW-DF2's lattice (a = 3.172 Å), and is 6.7 Å thick, with its lowest 50% of atoms held. In rev-vdW-DF2's tests of this slab with Cl, CO and an adatom, a finer k-mesh than the energies' moved an energy of adsorption by up to 0.04 eV (2.1%), a wider cell (where the site was the same) by 0.010 eV (0.5%), and more held layers by 0.02 eV (0.8%), where the percentages are of those energies' mean size.", "method": "Plane-wave PAW DFT in our DFT code. rev-vdW-DF2 made the structures and vibrations, from starts that learned potentials proposed, and r²SCAN+rVV10, optB88-vdW and RPBE are single points on those structures. optB88-vdW is close kin to rev-vdW-DF2, so their agreement shows little, and RPBE has no dispersion, so it binds large fragments too weakly. A star marks what is adsorbed. Each fragment is alone in its cell on a clean face, where a film that grows is crowded and rough. Energies are electronic, with no zero-point energy unless they say so. The slab is W64, with its lowest 32 atoms held, in a cell of 1.14 nm² by 22.5 Å, with a dipole correction. Its k-mesh is 3×3 for structures and 3×3 for energies, which are extrapolated from a Gaussian smearing of 0.2 eV. Each energy had a search for lower electronic states. rev-vdW-DF2's also tested for a magnet, and the other methods have spin only where it found one. Wavenumbers are with the slab held still, so by the reduced mass the stretch of a bond to one of its atoms is too low, by up to about half where that atom is much the lighter. Reactants and products are each at their lowest found, and apart, from runs that aren't among those timed here. Atoms count as bonded within 1.22 times the sum of their covalent radii plus 0.1 Å, and hollows of different stacking aren't told apart.", "search": "The learned potential PET-MAD began 18 scans and 40 guesses with the bonds half made, and refined the lowest, which it also tried at 24 other places. Another learned potential climbed from 32 copies of the lowest tops. DFT tried 4 of the lowest paths, and a lower one may exist. Moves between sites and conformers are taken to be faster than the step. One calculator jumped between all these structures, which is the likely cause of any warning on its trajectory's energy.", "known_errors": ["Against 15 barriers of small molecules on Ru, Rh, Ir and NiAl, derived from measurements (three are those of functionals that match molecular beams, one of them RPBE), the mean absolute error was 0.41 eV (46% of the mean size) in rev-vdW-DF2, 0.50 (55%) in r²SCAN+rVV10, 0.35 (39%) in optB88-vdW and 0.16 (18%) in RPBE. On average rev-vdW-DF2 put the 7 from the gas 0.56 eV (77%) too low, the 5 splittings on the surface 0.29 eV (31%) too low and the 3 recombinations 0.28 eV (22%) too high. In rev-vdW-DF2, 29 differences between them of over 0.2 eV (0.87 on average) were 58% off, and 86% had the right sign. So rev-vdW-DF2 missed our pass mark (0.2 eV and 25%, with differences under 50% off and 85% right in sign). RPBE met it. Trends between faces are barely tested. No measured case had a halogen, a precursor or a large ligand, or was on Mo or a silicide.", "A random 162 steps were searched again on PET-MAD alone, about three times as hard and from another seed. In rev-vdW-DF2 its top was over 0.1 eV lower (about 14% of a typical barrier) in 24, and that much higher in 11. Only 10 of the lower ones were converged saddles that lead to the products, and those were at most 0.5 eV lower.", "As a test of the program alone, VASP made r²SCAN+rVV10 single points on the same structures for 1099 steps of smaller fragments without spin. Its barriers differed from our DFT code's by a mean 0.004 eV (0.6% of their mean size), and by at most 0.03."], "outcome": "The top is a saddle that was converged on DFT's forces, with a negative curvature along its mode. DFT relaxations from its two sides gave the structures before and after it. Those could stop at 0.05 eV/Å, so either may be a shelf and no true minimum.", "top_above_the_reactants_eV": {"rev-vdW-DF2": 0.92, "r²SCAN+rVV10": 0.99, "optB88-vdW": 0.87, "RPBE": 0.93, "range": "0.12 eV, 13% of their mean size (0.12 eV without RPBE)"}, "reaction_energy_eV": {"rev-vdW-DF2": -1.24, "r²SCAN+rVV10": -1.36, "optB88-vdW": -1.25, "RPBE": -1.13, "range": "0.23 eV, 18% of their mean size (0.12 eV without RPBE)", "signs": "agree"}, "rates": {"about": "By transition-state theory, at kT/h over the highest in free energy of the top and the two sides, with no tunnelling, diffusion or count of equivalent paths. Where two fragments meet, a constant is per site, and is to be multiplied by both coverages. The adsorbate's atoms vibrate harmonically on a rigid slab, with imaginary modes and those under 50 cm⁻¹ raised to that, which understates the entropy of what is loosely bound.", "°C": [200, 300, 400], "forward": {"rev-vdW-DF2_zero_point_change_to_the_top_eV": -0.05, "rev-vdW-DF2_prefactor_over_the_top_at_300_°C_per_s": "7.3e+12", "log10_rate_constant_per_s": {"rev-vdW-DF2": [3.6, 5.3, 6.4], "r²SCAN+rVV10": [2.8, 4.6, 5.9], "optB88-vdW": [4.1, 5.7, 6.8], "RPBE": [3.5, 5.2, 6.4], "range": [1.3, 1.1, 0.9], "range_without_RPBE": [1.3, 1.1, 0.9]}}, "backward": {"rev-vdW-DF2_zero_point_change_to_the_top_eV": -0.02, "rev-vdW-DF2_prefactor_over_the_top_at_300_°C_per_s": "9.5e+12", "log10_rate_constant_per_s": {"rev-vdW-DF2": [-9.8, -5.8, -3.0], "r²SCAN+rVV10": [-11.9, -7.5, -4.4], "optB88-vdW": [-9.3, -5.4, -2.6], "RPBE": [-8.7, -4.9, -2.2], "range": [3.2, 2.6, 2.2], "range_without_RPBE": [2.6, 2.1, 1.8]}}}, "in_rev-vdW-DF2": {"apart": {"CNH*": "C to 3 W; N to 3 W", "C*": "C to 5 W", "NH*": "N to 3 W"}, "along_the_path": {"before": {"eV_against_the_top_on_the_structures_mesh": -0.92, "parting_C1–N2_Å": 1.4, "bonded": "C to 3 W; N to 3 W"}, "top": {"eV_against_the_top_on_the_structures_mesh": 0.0, "parting_C1–N2_Å": 1.96, "bonded": "C to 3 W; N to 3 W"}, "after": {"eV_against_the_top_on_the_structures_mesh": -2.04, "parting_C1–N2_Å": 3.35, "bonded": "C to 4 W; N to 3 W"}}, "at_the_top": {"bonds_to_the_slab_Å": {"C1–W(s)": [1.99, 1.99, 2.66], "N2–W(s)": [2.06, 2.08, 2.43]}, "own_bonds_Å": {"N2–H3": 1.02}, "bader_charge_e": -1.62, "bader_charges_e": {"C1": -0.86, "N2": -1.18, "H3": 0.41}, "work_function_eV": {"clean": 5.02, "with_it": 4.86}, "d_band_centre_of_the_bonded_atoms_when_clean_eV": 0.0, "largest_move_of_a_slab_atom_Å": 0.12, "wavenumbers_cm-1": "429i 170 378 520 571 602 752 839 3406", "structure_Å": "C1 0.00 0.00 1.38; N2 -1.02 1.67 1.43; H3 -1.12 1.67 2.45; W(s) -1.47 -0.30 0.08; W(s) 1.45 -0.29 0.05; W(s) 0.44 2.28 0.09; W(s) -2.40 2.33 0.04"}}, "run_times": ["a search for a fragment's poses with the learned potential PET-MAD (67 atoms): 133 s on 16 vCPUs (Intel Xeon).", "a search for a step's saddles with the learned potential PET-MAD (67 atoms): 509 s on 16 vCPUs (AMD EPYC).", "rev-vdW-DF2 search for a saddle and its ends in our DFT code, with the learned potential PET-MAD choosing the steps, 2 runs (67 atoms): 713 to 1,968 s each on 16 vCPUs (AMD EPYC, Intel Xeon).", "rev-vdW-DF2 relaxation of a slab in our DFT code (64 atoms): 78 s on 16 vCPUs (Intel Xeon).", "rev-vdW-DF2 single point on a slab in our DFT code, with a search for lower electronic states, 3 runs (64 to 67 atoms): 35 to 337 s each on 16 vCPUs (AMD EPYC).", "r²SCAN+rVV10 single point on a slab in our DFT code, with a search for lower electronic states, 2 runs (64 to 67 atoms): 188 to 196 s each on 16 vCPUs (AMD EPYC, Intel Xeon).", "optB88-vdW single point on a slab in our DFT code, with a search for lower electronic states, 2 runs (64 to 67 atoms): 51 to 75 s each on 16 vCPUs (AMD EPYC).", "RPBE single point on a slab in our DFT code, with a search for lower electronic states, 2 runs (64 to 67 atoms): 36 to 47 s each on 16 vCPUs (AMD EPYC).", "searches for saddles and their ends with a learned potential, and not DFT (67 atoms): 11 s on one shared H100.", "rev-vdW-DF2 force constants of an adsorbate by finite differences in our DFT code (67 atoms): 650 s on 16 vCPUs (AMD EPYC)."]}